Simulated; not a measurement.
{"formula": "BeGeP2", "space_group": "I-42d", "property": "point defect", "of": {"defect": "Co on Ge's site"}, "method": {"name": "r²SCAN supercell at one k-point, searched from several starting structures in PBEsol, corrected for its size, and set against HSE06's band edges", "program": "VASP 6.6.1, with our DFT code for the band edges and the permittivity, and pydefect 0.10.1 for the correction", "known_error": "Twenty-nine levels of Ti to Cu, nearly all in tetrahedral semiconductors, were 0.2 eV from measured ones on average, but both in gaps of over 3.5 eV were 0.8 too high; formation energies were 0.5 eV off for Schottky and Frenkel pairs, nearly all in halides, and a like calculation of neutral oxygen vacancies was 0.8 eV off."}, "notes": ["Charges from +1 to −3 were calculated, in a supercell of 48 atoms whose images lie 9.7 Å apart. There, at one mean-value k-point, away from Γ, VASP relaxed 20 defect structures with PBEsol, and then, with r²SCAN, the best at each charge that the defect held. A relaxation stops, often at its first step in the second functional, once it is predicted to gain under 4 meV more in the first or 8 meV in the second, and that gain is counted. One that runs out of steps may have up to 50 meV left. The size correction (after Kumagai and Oba) uses a static permittivity of 10.6 to 10.9 by axis.", "Where Co has a partly filled d or f shell, its levels are less sure, since r²SCAN misplaces such a shell.", "The remaining notes are on the crystal's structure and ground state.", "The gap in r²SCAN is typically 20 to 30% too narrow, by our tests."], "caution": "Some of these results are doubtful; see the notes after them.", "structure": {"cell": {"a": 5.185, "c": 10.399}, "sites": [["Be", "4a", 0, 0, 0], ["Ge", "4b", 0, 0, 0.5], ["P", "8d", 0.2245, 0.25, 0.125]], "relaxed_in": "r²SCAN", "starting_structure": "a calculated one from the Materials Project"}, "values": {"host_band_gap_eV": 1.62, "stable_charges": [1, 0, -1, -2], "transition_levels": [{"charges": "+1/0", "above_valence_band_eV": 0.22, "below_conduction_band_eV": 1.4}, {"charges": "0/-1", "above_valence_band_eV": 0.66, "below_conduction_band_eV": 0.96}, {"charges": "-1/-2", "above_valence_band_eV": 1.16, "below_conduction_band_eV": 0.46}], "formation_energy_with_fermi_level_at_valence_band_top_eV": {"+1": 1.77, "0": 2.0, "-1": 2.65, "-2": 3.81}, "formation_energy_with_fermi_level_in_mid_gap_eV": 1.84, "growth_for_these_energies": {"favours_the_defect": "most", "chemical_potentials_from_elements_at_0_K_eV": {"Co": -0.49, "Ge": -0.1}, "in_equilibrium_with": ["solid Be₃P₂ (structure by analogy)", "solid CoP₂ from the Materials Project", "solid Co₄Be₃P from our own calculations"]}, "unpaired_electrons": {"+1": 0, "0": 1, "-1": 2, "-2": 3}, "capture_of_a_carrier": {"charge_before": 0, "captures": "electron", "zero_phonon_line_eV": 0.96, "relaxation_energy_eV": 0.22, "mean_phonon_energy_meV": 39, "huang_rhys_factor": 5.7, "classical_barrier_to_nonradiative_capture_eV": 0.62, "emission_peak_if_radiative_eV": 0.74, "emission_width_at_300_K_eV": 0.27}}, "ground_state": {"method": "r²SCAN", "program": "our DFT code", "energy_above_hull_meV_per_atom": 0, "magnetic_order": "none"}, "notes_on_the_results": {"notes": ["Aligned by the mean electrostatic potential, HSE06's valence-band top lies 0.29 eV below r²SCAN's, and its conduction-band bottom 0.17 eV above r²SCAN's, whose gap is 1.16 eV with the supercell's settings. Unless it is said below, a deep level stays put while those edges move, so its depth changes by that edge's shift.", "At a charge of −1, with two unpaired electrons and 82% of the atoms' spin on one Co, it has 4 P at 2.21 to 2.24 Å, where Ge had 4 P at 2.33 Å. At a charge of −2, with three unpaired electrons and 84% of the atoms' spin on one Co, it has 4 P at 2.25 Å, where Ge had 4 P at 2.33 Å. At a charge of 0, with one unpaired electron and 75% of the atoms' spin on one Co, it has 4 P at 2.20 Å, where Ge had 4 P at 2.33 Å. At a charge of +1, it has 4 P at 2.18 Å, where Ge had 4 P at 2.33 Å.", "At a charge of 0 the defect can capture an electron from the conduction-band bottom, which frees 0.96 eV. The atoms then move, by 1.5 amu^½ Å in mass-weighted distance, and give 0.22 eV to phonons, so the emission peaks at 0.74 eV. Of that relaxation, 0.03 eV is the correction for the cell's size, mostly for the ions' polarisation beyond it. The motion and its forces are only those within the cell. By the forces that set off that motion, the phonons' mean energy is 39 meV, and so the Huang–Rhys factor is 5.7. That makes the band 0.22 eV wide at half its height in the cold, and 0.27 eV at 300 K. The two states' parabolas cross 0.62 eV up, which is the classical barrier to capture without light. Any error in HSE06's gap passes into these energies. Stiff modes rule the phonons' mean energy, so the Huang–Rhys factor is a lower bound. This isn't the light of a transition within Co's own d or f shells, which wasn't calculated. In our tests in GaN, this method's emission peaks were 0.15 to 0.9 eV too low.", "The level (+1/0) lies inside r²SCAN's own valence band, and would leave the gap if it moved with that edge to HSE06's. Only the nearest neighbours are listed, so longer bonds may be left out."]}, "run_times": {"this_property": ["Our DFT code, r²SCAN single point (8 atoms, 75 k-points): 6 s on 4 vCPUs (AMD EPYC).", "Our DFT code, HSE06 single point with band energies (8 atoms, 147 k-points, bands at 1 k-point): 7.2 min on 16 vCPUs (AMD EPYC).", "Our DFT code, r²SCAN single point with band energies (8 atoms, 147 k-points, bands at 4 k-points): 7 s on 4 vCPUs (AMD EPYC).", "Our DFT code, r²SCAN DFPT Γ-point phonons, permittivity and Born charges with their ground state (8 atoms, 147 k-points, further k-points of its own for the field's response): 70 s on 4 vCPUs (Intel Xeon Platinum 8488C).", "pydefect, finite-size charge corrections, 25 runs: 2 to 3 s each on 4 vCPUs (AMD EPYC), summing to 59 s.", "Its runs, timed or not, include those on the perfect crystal, and any on an element, but not those behind its hull of competing phases."]}}